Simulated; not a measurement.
{"formula": "CsSrLaBr6", "space_group": "P-31c", "property": "relaxed structure and formation energy", "method": {"name": "r²SCAN+rVV10", "program": "dft"}, "notes": ["A learned potential took the relaxation's first steps, and DFT finished it. No distortion of lower symmetry was looked for, except any that an order of spins or orbitals brings, so the crystal may be unstable against one.", "The hull is built from a list of measured and predicted phases of these elements, in the same method. Most of those were relaxed by a learned potential and then loosely by DFT, which in a few left the potential's cell as it was.", "Our list of phases has no other structure of this formula, so none was compared.", "The gap of a halide in r²SCAN+rVV10 is typically 25 to 35% too narrow, by our tests."], "structure": {"cell": {"a": 7.881, "c": 14.411}, "sites": [["Cs", "2b", 0, 0, 0], ["Sr", "2c", "1/3", "2/3", 0.25], ["La", "2d", "2/3", "1/3", 0.25], ["Br", "12i", 0.0085, 0.389, 0.6309]], "relaxed_in": "r²SCAN+rVV10", "before_relaxation": {"source": "a calculated one from the Alexandria database", "space_group": "P-31c", "cell": {"a": 7.953, "c": 15.447}, "sites": [["Cs", "2b", 0, 0, 0], ["Sr", "2c", "1/3", "2/3", 0.25], ["La", "2d", "2/3", "1/3", 0.25], ["Br", "12i", 0.0106, 0.3827, 0.6401]]}}, "values": {"formation_energy_eV_per_atom": -2.231, "energy_above_hull_meV_per_atom": 79, "cohesive_energy_eV_per_atom": 3.99, "band_gap_eV": 4.61, "gap_is_direct": true, "least_direct_gap_eV": 4.61, "density_g_per_cm3": 3.59, "volume_Å3_per_atom": 43.06, "magnetic_order": "none", "dimensions_of_bonding": 3, "is_polar": false, "nearest_neighbours_Å": {"La–Br": 2.95, "Sr–Br": 3.04, "Cs–Br": 3.57}, "neighbours": {"Cs": "6 Br at 3.57 Å [CsBr₆ octahedron, angles 85 to 95°]", "Sr": "6 Br at 3.04 Å [SrBr₆ octahedron, angles 80 to 100°]", "La": "6 Br at 2.95 Å [LaBr₆ octahedron, angles 82 to 100°]", "Br": "1 La at 2.95 Å, 1 Sr at 3.04 Å and 1 Cs at 3.57 Å"}, "lowest_mixture_of_other_formulas": [{"formula": "CsSr2Br5", "space_group": "P2_1/c", "share_of_atoms": 0.444, "formation_energy_eV_per_atom": -2.363, "structure_is_by_analogy": true}, {"formula": "LaBr3", "space_group": "P6_3/m", "share_of_atoms": 0.333, "formation_energy_eV_per_atom": -2.301, "structure_is_from": "the Materials Project"}, {"formula": "Cs2LaBr5", "space_group": "Pnma", "share_of_atoms": 0.222, "formation_energy_eV_per_atom": -2.219, "structure_is_from": "the Materials Project"}], "energy_above_that_mixture_meV_per_atom": 79}, "notes_on_the_results": {"notes": ["Through its 6 Br, Sr shares edges with 3 La. Through its 6 Br, La shares edges with 3 Sr. That count leaves out Cs.", "The formation energy is relative to bcc Cs, fcc Sr (ferromagnetic in r²SCAN+rVV10, unlike the real metal; the moments lower that metal by about 8 meV per Sr atom), double hcp La and solid Br₂.", "No moments survive from a start with parallel spins.", "The band gap is direct, at a point near k = (0.63, −0.27, 0.17). The conduction bands are as low at M, to within 0.01 eV. Here k is in the reciprocal axes of the conventional cell."], "on_the_method": {"known_error": "On compounds with a large volume per atom in our tests, it missed measured formation enthalpies by 0.06 eV per atom and volumes by 1.7% on average. Its competing phases and elements may have used any of our builds. Put on one zero, their energies agreed within 0.13 meV per atom in nine of ten, but about one magnetic run in fifty ended in another state."}}, "run_times": {"relaxation_and_ground_state": ["The learned potential PET-MAD, first guess at the structure, which DFT may not use (18 atoms): 11 s on 4 vCPUs (Intel Xeon).", "r²SCAN+rVV10 single point (18 atoms, 18 k-points, spin-polarised): 37 s on 4 vCPUs (Intel Xeon).", "r²SCAN+rVV10 relaxation, 3 runs (18 atoms): from 6 s (75 k-points, 2 steps) to 21 s (18 k-points, 7 steps) on 16 vCPUs, summing to 38 s.", "r²SCAN+rVV10 single point with band energies, 2 runs (18 atoms, 18 k-points): 10 s (bands at 31 k-points) and 23 s (bands at 30 k-points) on 16 vCPUs (Intel Xeon).", "Together these used 22 vCPU-minutes."]}}